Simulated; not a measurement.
{"formula": "Mg8PdSn2", "space_group": "Immm", "property": "electric field gradients and quadrupole couplings", "method": {"name": "r²SCAN", "program": "our DFT code", "known_error": "In our tests on 74 crystals, 83 quadrupole couplings of various elements lay typically 10% from the measured ones, and within 25% four times in five, though small ones can be far off."}, "notes": ["The gradients are for atoms at rest. Vzz is the tensor's principal value of largest size. A coupling is the size of eQVzz/h, for the isotope's tabulated quadrupole moment Q (Stone, IAEA, INDC(NDS)-0833, 2021). A site's number counts its element's sites in the structure's order.", "Spin–orbit coupling is left out, which can move the gradients at and beside Sn. In our tests it moved some heavy elements' by next to nothing, and Bi's in Bi₂Se₃ by over half.", "The gradient at Pd is what is left of large parts that cancel. In our repeats of gradients over 0.3 × 10²¹ V/m² that passed our other checks, our DFT code's and VASP's sizes differed by over a quarter at 3 of 36 sites of Pd and 12 of 55 of Pt."], "caution": "Some of these results are doubtful; see the notes after them.", "values": {"sites": {"Mg1": {"Vzz_1e21_V_per_m2": -1.28, "asymmetry": 0.14, "Vzz_axis": "along a", "isotope": "25Mg", "quadrupole_coupling_size_MHz": 6.16, "highest_NQR_line_MHz": 1.84}, "Mg2": {"Vzz_1e21_V_per_m2": 0.61, "asymmetry": 0.53, "Vzz_axis": "along b (towards a neighbouring Sn)", "isotope": "25Mg", "quadrupole_coupling_size_MHz": 2.94, "highest_NQR_line_MHz": 0.842}, "Mg3": {"Vzz_1e21_V_per_m2": -1.51, "asymmetry": 0.81, "Vzz_axis": "towards a neighbouring Pd", "isotope": "25Mg", "quadrupole_coupling_size_MHz": 7.28, "highest_NQR_line_MHz": 1.99}, "Pd": {"Vzz_1e21_V_per_m2": 2.96, "asymmetry": 0.56, "isotope": "105Pd", "quadrupole_coupling_size_MHz": 47.2, "highest_NQR_line_MHz": 13.4}, "Sn": {"Vzz_1e21_V_per_m2": 1.75, "asymmetry": 0.88}}}, "structure": {"cell": {"a": 4.881, "b": 6.751, "c": 14.408}, "sites": [["Mg", "4g", 0, 0.2299, 0], ["Mg", "4i", 0, 0, 0.18], ["Mg", "8l", 0, 0.2441, 0.3651], ["Pd", "2b", 0, 0.5, 0.5], ["Sn", "4j", 0.5, 0, 0.3209]], "relaxed_in": "r²SCAN", "starting_structure": "a calculated one from the Alexandria database"}, "ground_state": {"method": "r²SCAN", "program": "our DFT code", "energy_above_hull_meV_per_atom": 70, "magnetic_order": "none"}, "notes_on_the_results": {"notes": ["At Pd and Sn, a coarser mesh of k-points may change the gradient by up to a quarter, or by 0.04 × 10²¹ V/m² where it is small.", "Where the asymmetry is near 1, Vzz's sign and axis say little.", "The remaining notes are on the crystal's structure and ground state.", "The crystal's relaxation began in space group C2/m with 11 atoms in the primitive cell, and ended within 0.03 Å of the higher symmetry of space group Immm."]}, "run_times": {"this_property": ["Our DFT code, r²SCAN single point with electric field gradients, 2 runs (11 atoms): 12 s (384 k-points) and 22 s (960 k-points) on 16 vCPUs (AMD EPYC)."]}}